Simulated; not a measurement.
{"formula": "GdTaO4", "space_group": "P2/c", "property": "electric field gradients and quadrupole couplings", "method": {"name": "r²SCAN", "program": "dft", "known_error": "In our tests on 74 crystals, none a known magnet or with a U, 83 quadrupole couplings lay typically 10% from the measured ones, but small ones can be far off, and in four salts with nearly degenerate d orbitals Fe's Mössbauer splittings were mostly 1.6 to 3 times too large."}, "notes": ["The gradients are for atoms at rest. Vzz is the tensor's principal value of largest size. A coupling is the size of eQVzz/h, for the isotope's tabulated quadrupole moment Q (Stone, IAEA, INDC(NDS)-0833, 2021). A site's number counts its element's sites in the structure's order.", "Spin–orbit coupling is left out, which can move the gradients at and beside Gd and Ta. In our tests it moved some heavy elements' by next to nothing, and Bi's in Bi₂Se₃ by over half.", "The gradient at Gd is less sure than the known error says: in our tests on three metals, Gd's was 0.4 to 1.6 times the measured one.", "The gradients are those of the magnetic state, whose order, uneven filling of the orbitals or slight distortion can give a site a gradient or an asymmetry that the structure's symmetry forbids. Where it makes a site's atoms differ, the largest is given. An NQR line leaves out the hyperfine field of that order, which would split it.", "The remaining notes are on the crystal's structure and ground state.", "In a wide-gap oxide of Ti, V, Nb, Ta, Mo or W, the gap in r²SCAN is typically 0 to 15% below the measured edge of absorption, by our tests.", "r²SCAN can choose the wrong magnetic order, or give one to a crystal that really has none."], "caution": "Some of these results are doubtful; see the notes after them.", "values": {"sites": {"Gd": {"Vzz_1e21_V_per_m2": -8.39, "asymmetry": 0.22, "isotope": "155Gd", "quadrupole_coupling_size_MHz": 257, "highest_NQR_line_MHz": 130}, "Ta": {"Vzz_1e21_V_per_m2": -28.6, "asymmetry": 0.23, "isotope": "181Ta", "quadrupole_coupling_size_MHz": 2193, "highest_NQR_line_MHz": 467}, "O1": {"Vzz_1e21_V_per_m2": -1.05, "asymmetry": 0.86, "Vzz_axis": "at 68° to its shortest bond (to Ta)", "isotope": "17O", "quadrupole_coupling_size_MHz": 0.652, "highest_NQR_line_MHz": 0.177}, "O2": {"Vzz_1e21_V_per_m2": -1.73, "asymmetry": 0.99, "isotope": "17O", "quadrupole_coupling_size_MHz": 1.07, "highest_NQR_line_MHz": 0.284}}}, "structure": {"cell": {"a": 5.167, "b": 5.514, "c": 5.356, "beta": 96.68}, "sites": [["Gd", "2e", 0, 0.2342, 0.25], ["Ta", "2f", 0.5, 0.6914, 0.25], ["O", "4g", 0.2534, 0.0876, 0.604], ["O", "4g", 0.2713, 0.437, 0.9921]], "relaxed_in": "r²SCAN", "starting_structure": "a calculated one from the Materials Project"}, "ground_state": {"method": "r²SCAN", "program": "dft", "energy_above_hull_meV_per_atom": 0, "magnetic_order": "antiferromagnetic"}, "notes_on_the_results": {"notes": ["By Löwdin's projections, O1's p orbital along the axis of Vzz holds 1.66 electrons, and the two across it 1.63 each on average; O2's p orbital along the axis of Vzz holds 1.69 electrons, and the two across it 1.66 each on average. These counts move charge from anions to cations, so they compare only between sites with like neighbours, and to about 0.03 electron. So small an imbalance says little about the gradient.", "Where the asymmetry is near 1, Vzz's sign and axis say little."]}, "run_times": {"this_property": ["r²SCAN single point with electric field gradients (12 atoms, 280 k-points, spin-polarised): 35 s on 16 vCPUs (AMD EPYC).", "r²SCAN single point (12 atoms, 280 k-points, spin-polarised): 37 s on 16 vCPUs (Intel Xeon).", "Together these used 19 vCPU-minutes."]}}